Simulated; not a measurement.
{"formula": "La3OsO7", "space_group": "Cmcm", "property": "altermagnetism and spin splitting", "method": {"name": "r²SCAN", "program": "dft", "known_error": "Its classing of a given order agreed with a second analysis for all 137 antiferromagnets in our tests, so it is as sure as the calculated order and structure."}, "notes": ["These values belong to the calculated collinear order, which may well not be the real one, and another order would have others.", "The values leave out spin–orbit coupling.", "The remaining notes are on the crystal's structure and ground state.", "With spin–orbit coupling a gap in r²SCAN is usually too narrow, so it needn't be nearer the real one than the gap without.", "The magnetic orders were compared without spin–orbit coupling, which is strong on Os, and can change which is lowest.", "r²SCAN can choose the wrong magnetic order, or give one to a crystal that really has none."], "caution": "The crystal's structure or ground state is in some doubt; see the notes after the results.", "values": {"is_altermagnet": false, "largest_spin_moment_within_a_sphere_μB": 1.31, "best_other_order_less_best_altermagnet_meV_per_magnetic_atom": -2.4}, "measured": ["Measured: ordered moment 1.7 μB (orthorhombic ordered defect-fluorite variant, for Os, neutron powder diffraction).", "Measured: ordered moment 1.7 μB (for Os, at 5 K, by neutron diffraction, on a powder)."], "structure": {"cell": {"a": 11.211, "b": 7.509, "c": 7.636}, "sites": [["La", "4a", 0, 0, 0], ["La", "8g", 0.2235, 0.3105, 0.25], ["Os", "4b", 0, 0.5, 0], ["O", "4c", 0, 0.4299, 0.25], ["O", "8g", 0.1303, 0.0306, 0.25], ["O", "16h", 0.1235, 0.3168, 0.538]], "relaxed_in": "r²SCAN", "starting_structure": "a calculated one from the Materials Project"}, "ground_state": {"method": "r²SCAN", "program": "dft", "energy_above_hull_meV_per_atom": 0, "magnetic_order": "antiferromagnetic"}, "notes_on_the_results": {"notes": ["In the calculated order, spins are opposed in all of the Os–Os pairs at 3.82 Å. The real crystal's pattern can be another.", "It isn't an altermagnet, since a translation takes one spin's atoms to the other's, which makes the two spins' bands the same at every k-point. Of the orders that were searched, the best altermagnet lies 2.4 meV per Os higher. That compares the best order of each sort on the structure and k-points of the search's rougher runs, and so leaves out what each gains by relaxing.", "The remaining notes are on the crystal's structure and ground state.", "The ground state's band edges weren't searched for again with spin–orbit coupling, so its gap with that may be too wide.", "Without a U, the gap in r²SCAN of a compound with moments on an open d shell can be several times too narrow."]}}